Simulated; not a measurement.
{"formula": "K3Ca2UTe6", "space_group": "C2/m", "property": "altermagnetism and spin splitting", "method": {"name": "r²SCAN+rVV10", "program": "dft", "known_error": "Its classing of a given order agreed with a second analysis for all 137 antiferromagnets in our tests, so it is as sure as the calculated order and structure."}, "notes": ["These values belong to the calculated collinear order, which may well not be the real one, and another order would have others.", "The values leave out spin–orbit coupling.", "The remaining notes are on the crystal's structure and ground state.", "A partly filled 5f shell has several states in r²SCAN, and a calculation can end in one that is up to 0.1 eV per atom above the lowest, with another gap and another ranking of the magnetic orders.", "The moments on uranium are the spins alone, without the orbital moment, which opposes the spin and is usually as large or larger. The real moments on uranium, and their order, may be quite different, or they may vanish.", "With moments on an open 5f shell, the gap in r²SCAN+rVV10 was typically one to two thirds of HSE06's in our tests, both without spin–orbit coupling, which may narrow them.", "With spin–orbit coupling a gap in r²SCAN+rVV10 is usually too narrow, so it needn't be nearer the real one than the gap without.", "r²SCAN+rVV10 can choose the wrong magnetic order, or give one to a crystal that really has none."], "caution": "The crystal's structure or ground state is in some doubt; see the notes after the results.", "values": {"is_altermagnet": false, "largest_spin_moment_within_a_sphere_μB": 1.7}, "structure": {"cell": {"a": 7.841, "b": 13.574, "c": 8.473, "beta": 107.95}, "sites": [["K", "2a", 0, 0, 0], ["K", "4g", 0, 0.3279, 0], ["Ca", "4h", 0, 0.1659, 0.5], ["U", "2d", 0, 0.5, 0.5], ["Te", "4i", 0.2556, 0, 0.7133], ["Te", "8j", 0.2289, 0.3414, 0.7116]], "relaxed_in": "r²SCAN+rVV10", "starting_structure": "a calculated one from the Alexandria database"}, "ground_state": {"method": "r²SCAN+rVV10", "program": "dft", "energy_above_hull_meV_per_atom": 0, "magnetic_order": "antiferromagnetic"}, "notes_on_the_results": {"notes": ["In the calculated order, spins are opposed in 2/3 of the U–U pairs at 7.84 Å and in all at 8.47 Å. The real crystal's pattern can be another.", "It isn't an altermagnet, since a translation takes one spin's atoms to the other's, which makes the two spins' bands the same at every k-point. None of the orders that were searched is one.", "The remaining notes are on the crystal's structure and ground state.", "The ground state's band edges weren't searched for again with spin–orbit coupling, so its gap with that may be too wide."]}}